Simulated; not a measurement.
{"title": "Cl* + H* → HCl(g), at the two atoms of one dimer (Si–Cl and Si–H) on otherwise H-covered Si(001)-2×1", "sort": "recombinative desorption", "process": "epitaxy on Si from the vapour, or its doping, pretreatment or contamination", "equation": "Cl* + H* → HCl(g)", "surface": "H-covered Si(001)-2×1: rows of dimers, eight to a cell. Each dangling bond bears H, except at the reacting site. The site is the two atoms of one dimer (Si and Si), of which the first bears Cl and the second H. In the equation, * marks a group on the surface.", "series": [{"series": "recombinative desorption, as the reaction changes (crystal: Si; face: (001)-2×1; cover of the other sites: H; site: the two atoms of one dimer)", "what_changes": "the reaction", "here": "Cl* + H* → HCl(g), at the two atoms of one dimer (Si–Cl and Si–H)"}, {"series": "recombinative desorption, as the cover of the other sites changes (reaction: Cl* + H* → HCl(g); crystal: Si; face: (001)-2×1; at the two atoms of one dimer (Si–Cl and Si–H))", "what_changes": "the cover of the other sites", "here": "H"}, {"series": "recombinative desorption, as the crystal changes (reaction: Cl* + H* → HCl(g); face: (001)-2×1; cover of the other sites: H; site: the two atoms of one dimer)", "what_changes": "the crystal", "here": "Si, at the two atoms of one dimer (Si–Cl and Si–H)"}, {"series": "recombinative desorption, as the crystal changes (reaction: Cl* + H* → HCl(g); face: (001)-2×1; cover of the other sites: H; strain: that of growth on Si; at the two atoms of one dimer (Si–Cl and Si–H))", "what_changes": "the crystal", "here": "Si"}, {"series": "recombinative desorption, as the face changes (reaction: Cl* + H* → HCl(g); crystal: Si; cover of the other sites: H)", "what_changes": "the face", "here": "(001)-2×1, at the two atoms of one dimer (Si–Cl and Si–H)"}, {"series": "recombinative desorption, as the site changes (reaction: Cl* + H* → HCl(g); crystal: Si; face: (001)-2×1; cover of the other sites: H)", "what_changes": "the site", "here": "at the two atoms of one dimer (Si–Cl and Si–H)"}, {"series": "recombinative desorption, as the site's atoms change (reaction: Cl* + H* → HCl(g); crystal: Si; face: (001)-2×1; cover of the other sites: H; site: the two atoms of one dimer)", "what_changes": "the site's atoms", "here": "at the two atoms of one dimer (Si–Cl and Si–H)"}, {"series": "recombinative desorption, as the strain changes (reaction: Cl* + H* → HCl(g); crystal: Si; face: (001)-2×1; cover of the other sites: H; at the two atoms of one dimer (Si–Cl and Si–H))", "what_changes": "the strain", "here": "none"}, {"series": "recombinative desorption, as the top layers change (reaction: Cl* + H* → HCl(g); crystal: Si; face: (001)-2×1; cover of the other sites: H; site: the two atoms of one dimer)", "what_changes": "the top layers", "here": "the crystal's own, at the two atoms of one dimer (Si–Cl and Si–H)"}, {"series": "recombinative desorption, as a guest atom changes (reaction: Cl* + H* → HCl(g); crystal: Si; face: (001)-2×1; cover of the other sites: H; at the two atoms of one dimer (Si–Cl and Si–H))", "what_changes": "a guest atom", "here": "none"}], "method": {"slab": "The slab has 7 atomic layers, and was built at the bulk's r²SCAN+rVV10 lattice constants. Its lowest two layers are held, as is the underside's ending of H. The top's reconstruction and cover were chosen, and weren't tested against others. For this record DFT relaxed all but the 64 held atoms of the slab's 160 (Si₁₁₂H₄₇Cl), in a periodic cell of 15.37 by 15.37 Å at 90° (2.36 nm²) that is 25 Å high.", "dft": "Plane-wave PAW DFT in our DFT code, with a cutoff of 510 eV (around which the plane waves fade out), the single k-point (0.25, 0.25), Gaussian smearing of 0.02 eV and a dipole correction. Each gas is one molecule in a box, at the same cutoff. Structures were converged on r²SCAN+rVV10's own forces, to 0.03 eV/Å unless a doubt says otherwise, by our optimiser, in which a learned potential only chooses the next point. Each energy is then a single point with a search for lower electronic states, magnetic ones included. The values in HSE06-D3(BJ), rev-vdW-DF2 and RPBE are such single points on r²SCAN+rVV10's structures, and not those methods' own minima or saddles. RPBE has no dispersion term, so can put a state that dispersion binds, as it does a large adsorbed molecule, far too high.", "search": "Paths were searched with the potential PET-MAD (PET-MAD-S 1.6, learned from r²SCAN without spin), with D3(BJ) added. From 3 choices of reacting atoms it relaxed 95 poses with the bonds half made, tried to climb from 3 of them to saddles, and drove the bonds from 10 other starts, and found 6 paths, repeats included. 2 of the lowest paths were then tried in DFT. The record gives one that runs downhill from the gas if there is one, and otherwise the lowest, preferring those without side reactions. A lower path, or another reaction altogether, may exist.", "clusters": "A value “on a cluster” is the slab's in HSE06-D3(BJ), plus the named method's less HSE06-D3(BJ)'s on H13ClSi9, which is cut from each structure around the reacting atoms, with H on its 12 cut bonds. A gas is its own cluster. Those runs are our DFT code's, all-electron and scalar-relativistic, with the functionals in x2c-TZVPPall with added diffuse functions, and with no counterpoise correction. CCSD(T) is on restricted Hartree–Fock orbitals, with a frozen core and frozen natural orbitals, in x2c-TZVPPall, and MP2 adds the step to x2c-QZVPPall with diffuse functions, without extrapolating. Whatever the cluster leaves out, such as most of a molecule's binding by dispersion, stays the hybrid's. As a test of the cut, the change from r²SCAN+rVV10 to HSE06-D3(BJ) in the reaction energy differs by 0.02 eV between cluster and slab, or 1% of that value.", "zero_point_terms": "They are harmonic, from the vibrations of 8 atoms at and around the reacting bonds, with all the others held. Each is for r²SCAN+rVV10's own states, and needn't suit a method whose value is between others."}, "known_errors": ["This sort of step missed our check against measurements. Against 6 measured barriers to the desorption of H₂ from Si, Ge and diamond, and of HCl and HBr from Ge, with zero-point terms added and the lowest of our mechanisms for each, r²SCAN+rVV10 was off by 0.33 eV on average (15% of their mean size), and too high in 4. On the same structures the error was 0.34 eV (15%) in HSE06-D3(BJ), 0.43 eV (19%) in rev-vdW-DF2, 0.49 eV (21%) in RPBE. Of 8 differences over 0.3 eV between those cases, r²SCAN+rVV10 had the right sign in 8, and was off by 0.63 eV (39%) on average. Most of the references rest on desorption peaks with an assumed prefactor, and are uncertain by about 15%. The largest misses, on diamond, are each for one mechanism. ", "In 94 random steps of this kind, a second search with two to four times the tries found a path more than 0.1 eV lower, or one with no barrier, in 6, where barriers averaged 1.0 eV. Six slower ones hadn't ended, and neither search can find a mechanism that wasn't among its routes.", "On our structures, mostly of non-metals, VASP's single points repeated 133 of r²SCAN+rVV10's barriers to 0.008 eV on average (1% of their mean size), and 159 reaction energies to 0.012 eV (1%). A finer k-mesh moved such values by under 0.01 eV on average (under 1%), and by 0.17 eV at most.", "Energies are electronic ones, extrapolated to no smearing, with no zero-point, thermal or entropy terms and no spin–orbit coupling. They hold for this slab and coverage, and the slab's size wasn't varied for this case."], "reacting_bonds": {"site_and_mechanism": "the two groups join and leave", "bonds_to_form": ["Cl160–H159"], "bonds_to_break": ["Si12–H159"], "pairs_that_the_search_drew_together": ["Si11–H159"], "bonds_free_to_break_or_stay": ["Si11–Cl160"]}, "outcome": "No saddle was found. The atoms were dragged into the product's bonding, and fell out of it when they were let go. So as far as it was followed, the step needs only the rise to the products apart. The rest of the way to the gas wasn't calculated.", "values": [{"quantity": "rise with no saddle", "definition": "The energy of the products apart less that of the surface before the step. r²SCAN+rVV10 found no saddle on the way. The other methods didn't test for one.", "eV": {"r²SCAN+rVV10": 3.07, "CCSD(T) on a cluster": 2.99, "HSE06-D3(BJ)": 3.02, "rev-vdW-DF2": 2.82, "RPBE": 2.5, "ωB97M-V on a cluster": 3.12}, "agreement": "The slab's 3 methods with dispersion span 0.25 eV, or 8% of r²SCAN+rVV10's value.", "zero_point_term_to_add_eV": {"r²SCAN+rVV10": -0.08}}, {"quantity": "reaction energy", "definition": "The energy of the products apart less that of the surface before the step. It's negative where the step releases energy. The surface after is the lowest of 3 relaxed forms.", "eV": {"r²SCAN+rVV10": 3.07, "CCSD(T) on a cluster": 2.99, "HSE06-D3(BJ)": 3.02, "rev-vdW-DF2": 2.82, "RPBE": 2.5, "ωB97M-V on a cluster": 3.12}, "agreement": "The slab's 3 methods with dispersion agree on the sign, and span 0.25 eV, or 8% of r²SCAN+rVV10's value. RPBE, without dispersion, has the same sign as r²SCAN+rVV10.", "zero_point_term_to_add_eV": {"r²SCAN+rVV10": -0.08}}], "notes": ["HSE06-D3(BJ)'s values, and those on a cluster that build on them, are less sure, since the program warned of the surface after the step (dispersion reference change)."], "states": {"about": "All of these are r²SCAN+rVV10's, unless a key names another method. An atom's number is its place in the cell, and a bonded neighbour is any atom within about 1.3 times the sum of the covalent radii, which at a saddle can be a mere contact. Energies count from the surface before the step, with any arriving gas far away. Stiff vibrations are the harmonic ones above 1300 cm⁻¹, of the atoms around the reacting bonds alone. Bader's charges are left out where their basins were doubtful, and on a slab with covalent bonds between like atoms, where their signs can mislead. Löwdin's are on another scale, and are too positive by the electrons that their orbitals miss, as their mean shows. A slab's gap and edges are those of the whole thin slab at its k-points, surface states and underside included, so they aren't the material's own. Those points omit Γ, so they can overstate even the slab's gap, and serve only to compare states. Where a molecule has no bound empty level, its LUMO is a state of its box. The dipole is the whole cell's, and is positive where its positive end is on top.", "in_order": [{"state": "the surface before the step", "is": "a minimum", "energy_eV": 0.0, "lengths_Å": {"Cl160–H159": 3.71, "Si12–H159": 1.49, "Si11–H159": 3.24, "Si11–Cl160": 2.09}, "stiff_vibrations_per_cm": [2163], "bonded_neighbours_Å": {"Si11": "Cl160 2.09, Si23 2.35, Si27 2.35, Si12 2.41", "Si12": "H159 1.49, Si28 2.35, Si24 2.35, Si11 2.41", "H159": "Si12 1.49", "Cl160": "Si11 2.09"}, "loewdin_charges_e": {"Si11": 0.37, "Si12": 0.14, "H159": -0.04, "Cl160": -0.25, "mean of all atoms": 0.04}, "gap_eV": {"r²SCAN+rVV10": 1.96, "HSE06-D3(BJ)": 2.42}, "band_edges_from_the_vacuum_eV": {"r²SCAN+rVV10": {"highest_filled": -5.47, "lowest_empty": -3.51}, "HSE06-D3(BJ)": {"highest_filled": -5.73, "lowest_empty": -3.31}}, "dipole_e_Å": 0.07}, {"state": "the path's start", "is": "a minimum", "energy_eV": 0.0, "lengths_Å": {"Cl160–H159": 3.71, "Si12–H159": 1.49, "Si11–H159": 3.24, "Si11–Cl160": 2.09}}, {"state": "the path's end", "is": "no minimum, but the point to which the atoms were dragged", "energy_eV": 2.41, "lengths_Å": {"Cl160–H159": 1.65, "Si12–H159": 2.02, "Si11–H159": 2.16, "Si11–Cl160": 2.2}}, {"state": "the surface after the step", "is": "a minimum", "bonded_neighbours_Å": {"Si11": "Si12 2.30, Si23 2.33, Si27 2.33", "Si12": "Si11 2.30, Si28 2.38, Si24 2.38"}, "loewdin_charges_e": {"Si11": 0.22, "Si12": -0.14, "mean of all atoms": 0.04}, "gap_eV": {"r²SCAN+rVV10": 1.17, "HSE06-D3(BJ)": 1.56}, "band_edges_from_the_vacuum_eV": {"r²SCAN+rVV10": {"highest_filled": -5.15, "lowest_empty": -3.97}, "HSE06-D3(BJ)": {"highest_filled": -5.33, "lowest_empty": -3.77}}, "dipole_e_Å": 0.14}, {"state": "the leaving gas", "is": "a molecule of HCl", "lengths_Å": {"Cl160–H159": 1.28}, "stiff_vibrations_per_cm": [2970], "bonded_neighbours_Å": {"H159": "Cl160 1.28", "Cl160": "H159 1.28"}, "loewdin_charges_e": {"H159": 0.28, "Cl160": -0.19, "mean of all atoms": 0.05}, "homo_lumo_gap_eV": {"r²SCAN+rVV10": 7.77, "HSE06-D3(BJ)": 8.29}}]}, "structures": {"about": "Positions in Å of the reacting groups and the atoms that hold them, with the vacuum along +z. The slab is periodic in its plane, so two bonded atoms may be printed a cell apart. The minima and saddles are r²SCAN+rVV10's.", "the path's start": "Si11 8.41 7.69 14.95; Si12 10.82 7.69 14.99; Si23 7.79 5.75 13.76; Si24 11.43 5.76 13.77; Si27 7.79 9.62 13.76; Si28 11.43 9.61 13.77; H159 11.31 7.69 16.39; Cl160 7.64 7.69 16.89", "the surface after the step": "Si11 8.76 7.69 14.53; Si12 10.96 7.69 15.19; Si23 7.79 5.72 13.76; Si24 11.42 5.81 13.80; Si27 7.79 9.66 13.76; Si28 11.42 9.57 13.80"}, "run_times": ["relaxations with the learned potential PET-MAD and D3(BJ) (160 atoms): 37 s on 8 vCPUs (AMD EPYC).", "search for the step's paths with the learned potential PET-MAD and D3(BJ) (160 atoms): 2,184 s on 16 vCPUs (Intel Xeon).", "r²SCAN+rVV10 relaxation in our DFT code, with the learned potential PET-MAD choosing the steps, 4 runs (158 to 160 atoms): 58 to 122 s each on 16 vCPUs (AMD EPYC).", "r²SCAN+rVV10 single point in our DFT code, with a search for lower electronic states, 7 runs (158 to 160 atoms): 85 to 230 s each on 16 vCPUs (AMD EPYC).", "r²SCAN+rVV10 search for saddles and their ends in our DFT code, with the learned potential PET-MAD choosing the steps (160 atoms): 7,425 s on 16 vCPUs (AMD EPYC).", "r²SCAN+rVV10 relaxation of a molecule in our DFT code, with the learned potential PET-MAD choosing the steps (2 atoms): 28 s on 8 vCPUs (AMD EPYC).", "r²SCAN+rVV10 single point of a molecule in our DFT code, with a search for lower electronic states (2 atoms): 24 s on 8 vCPUs (AMD EPYC).", "rev-vdW-DF2 single point of a molecule in our DFT code, with a search for lower electronic states (2 atoms): 16 s on 8 vCPUs (AMD EPYC).", "RPBE single point of a molecule in our DFT code, with a search for lower electronic states (2 atoms): 12 s on 8 vCPUs (AMD EPYC).", "HSE06-D3(BJ) single point of a molecule in our DFT code, with a search for lower electronic states (2 atoms): 18 s on 8 vCPUs (AMD EPYC).", "rev-vdW-DF2 single point in our DFT code, with a search for lower electronic states, 2 runs (158 to 160 atoms): 104 to 106 s each on 16 vCPUs (AMD EPYC, Intel Xeon).", "RPBE single point in our DFT code, with a search for lower electronic states, 2 runs (158 to 160 atoms): 64 to 80 s each on 16 vCPUs (AMD EPYC).", "HSE06-D3(BJ) single point in our DFT code, with a search for lower electronic states, 2 runs (158 to 160 atoms): 21 to 22 s each on one H200.", "r²SCAN+rVV10 force constants by finite differences in our DFT code, 2 runs (158 to 160 atoms): 307 to 593 s each on 16 vCPUs (AMD EPYC).", "r²SCAN+rVV10 force constants by finite differences in our DFT code (2 atoms): 43 s on 8 vCPUs (AMD EPYC).", "single points of a molecule or a capped cluster in HSE06-D3(BJ), ωB97M-V, r²SCAN+rVV10, in a triple-zeta basis, in our DFT code, 3 runs (2 to 23 atoms): 5 to 32 s each on 8 vCPUs (AMD EPYC).", "CCSD(T) of a molecule or a capped cluster in a triple-zeta basis, with MP2 in a quadruple-zeta one, in our DFT code, 2 runs (21 to 23 atoms): 101 to 106 s each on 32 vCPUs (AMD EPYC).", "CCSD(T) of a molecule or a capped cluster in a triple-zeta basis, with MP2 in a quadruple-zeta one, in our DFT code (2 atoms): 6 s on 8 vCPUs (AMD EPYC)."]}